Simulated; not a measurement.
{"formula": "NaTl2GaI4", "space_group": "P2/m", "property": "electric field gradients and quadrupole couplings", "method": {"name": "r²SCAN+rVV10", "program": "dft", "known_error": "In our tests on 74 crystals, 83 quadrupole couplings of various elements lay typically 10% from the measured ones, and within 25% four times in five, though small ones can be far off."}, "notes": ["The gradients are for atoms at rest. Vzz is the tensor's principal value of largest size. A coupling is the size of eQVzz/h, for the isotope's tabulated quadrupole moment Q (Stone, IAEA, INDC(NDS)-0833, 2021). A site's number counts its element's sites in the structure's order.", "Spin–orbit coupling is left out, which can move the gradients at and beside Tl and I. In our tests it moved some heavy elements' by next to nothing, and Bi's in Bi₂Se₃ by over half.", "We haven't compared a gradient at Tl1 and Tl2 with measurement, so the known error doesn't cover it.", "The remaining notes are on the crystal's structure and ground state.", "Without spin–orbit coupling, the gap in r²SCAN+rVV10 of a halide of Tl or Pb is typically about 10% too narrow.", "With spin–orbit coupling a gap in r²SCAN+rVV10 is usually too narrow, so it needn't be nearer the real one than the gap without."], "structure": {"cell": {"a": 8.147, "b": 4.688, "c": 8.349, "beta": 108.86}, "sites": [["Na", "1a", 0, 0, 0], ["Tl", "1f", 0, 0.5, 0.5], ["Tl", "1g", 0.5, 0, 0.5], ["Ga", "1e", 0.5, 0.5, 0], ["I", "2m", 0.2538, 0, 0.7726], ["I", "2n", 0.2382, 0.5, 0.2252]], "relaxed_in": "r²SCAN+rVV10", "starting_structure": "a calculated one from the Alexandria database"}, "values": {"sites": {"Na": {"Vzz_1e21_V_per_m2": 0.08, "asymmetry": 0.13, "isotope": "23Na", "quadrupole_coupling_size_MHz": 0.2, "highest_NQR_line_MHz": 0.1}, "Tl1": {"Vzz_1e21_V_per_m2": -2.84, "asymmetry": 0.02}, "Tl2": {"Vzz_1e21_V_per_m2": -2.46, "asymmetry": 0.07}, "Ga": {"Vzz_1e21_V_per_m2": 0.28, "asymmetry": 0.17, "isotope": "69Ga", "quadrupole_coupling_size_MHz": 1.14, "highest_NQR_line_MHz": 0.573}, "I1": {"Vzz_1e21_V_per_m2": -4.41, "asymmetry": 0.24, "Vzz_axis": "along its bonds to Na and Tl", "isotope": "127I", "quadrupole_coupling_size_MHz": 73.3, "highest_NQR_line_MHz": 21.8}, "I2": {"Vzz_1e21_V_per_m2": 4.41, "asymmetry": 0.47, "Vzz_axis": "along its bonds to Ga and Tl", "isotope": "127I", "quadrupole_coupling_size_MHz": 73.3, "highest_NQR_line_MHz": 21.1}}}, "ground_state": {"method": "r²SCAN+rVV10", "program": "dft", "energy_above_hull_meV_per_atom": 60, "magnetic_order": "none"}, "notes_on_the_results": {"notes": ["By Löwdin's projections, I1's p orbital along the axis of Vzz holds 1.81 electrons, and the two across it 1.72 each on average; I2's p orbital along the axis of Vzz holds 1.73 electrons, and the two across it 1.82 each on average. These counts move charge from anions to cations, so they compare only between sites with like neighbours, and to about 0.03 electron. In our tests an imbalance of under 0.2 electron followed the gradient poorly."]}, "run_times": {"this_property": ["r²SCAN+rVV10 single point with electric field gradients (8 atoms, 120 k-points): 24 s on 4 vCPUs (Intel Xeon).", "r²SCAN+rVV10 single point (8 atoms, 120 k-points): 37 s on 4 vCPUs (Intel Xeon).", "Together these used 4.1 vCPU-minutes."]}}